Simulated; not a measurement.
{"formula": "C22H18CoN2O10", "space_group": "P-1", "property": "refractive index and optical absorption", "method": {"name": "r²SCAN+rVV10 by independent particles, moved to HSE06's gap, without excitons, local fields, phonons or spin–orbit coupling", "program": "dft", "known_error": "We have no test on magnets, and in our tests on 54 other crystals with direct gaps over 1.2 eV, it missed the refractive index measured below the gap by 3% on average."}, "notes": ["The onsets share the error of HSE06's gap. In our tests on 44 magnetic insulators of 3d metals, HSE06 missed the measured gap, mostly an edge of absorption, by 0.7 eV on average, and was usually too wide.", "Coordinates of k are in the reciprocal axes of the conventional cell.", "The remaining notes are on the crystal's structure and ground state.", "Without a U, the gap in r²SCAN+rVV10 of a compound with moments on an open d shell can be several times too narrow.", "r²SCAN+rVV10 can choose the wrong magnetic order, or give one to a crystal that really has none."], "caution": "Some of these results are doubtful; see the notes after them.", "structure": {"cell": {"a": 6.819, "b": 8.277, "c": 8.916, "alpha": 104.71, "beta": 90.8, "gamma": 103.54}, "sites": [["N", "2i", 0.028, 0.8465, 0.153], ["H", "2i", 0.0715, 0.6732, 0.6242], ["H", "2i", 0.1131, 0.388, 0.9968], ["H", "2i", 0.1232, 0.554, 0.8029], ["H", "2i", 0.156, 0.0665, 0.3231], ["H", "2i", 0.1765, 0.9205, 0.5302], ["H", "2i", 0.3138, 0.863, 0.8867], ["H", "2i", 0.3081, 0.0237, 0.8248], ["H", "2i", 0.4292, 0.1843, 0.4366], ["H", "2i", 0.4458, 0.6626, 0.049], ["Co", "1a", 0, 0, 0], ["C", "2i", 0.0265, 0.5856, 0.509], ["C", "2i", 0.0278, 0.6683, 0.3836], ["C", "2i", 0.0489, 0.325, 0.8789], ["C", "2i", 0.0531, 0.417, 0.7693], ["C", "2i", 0.1038, 0.9282, 0.2992], ["C", "2i", 0.1099, 0.8459, 0.4152], ["C", "2i", 0.3863, 0.2872, 0.1799], ["C", "2i", 0.4491, 0.4028, 0.343], ["C", "2i", 0.4576, 0.3232, 0.4619], ["C", "2i", 0.4948, 0.5835, 0.383], ["C", "2i", 0.4965, 0.315, 0.7335], ["O", "2i", 0.2006, 0.2219, 0.1497], ["O", "2i", 0.2236, 0.9305, 0.8614], ["O", "2i", 0.4185, 0.5933, 0.1287], ["O", "2i", 0.4139, 0.1608, 0.7023], ["O", "2i", 0.4762, 0.7415, 0.9096]], "relaxed_in": "r²SCAN+rVV10", "starting_structure": "a measured one from the Crystallography Open Database"}, "values": {"refractive_index_at_long_wavelengths": 1.83, "electronic_permittivity": 3.36, "refractive_index_at_589_nm": 1.9, "refractive_index_at_589_nm_by_polarisation": {"at 15° from a": 1.6, "at 52° from c": 1.89, "at 35° from b": 2.18}, "birefringence_at_long_wavelengths": 0.471, "birefringence_at_589_nm": 0.58, "abbe_number": 13, "onset_of_direct_absorption_at_1_per_μm_eV": 3.06, "onset_above_band_gap_eV": 0.01, "onset_of_direct_absorption_at_10_per_μm_eV": 3.1, "direct_absorption_at_589_nm_per_μm": 0, "efficiency_of_an_ideal_solar_cell_0.5_μm_thick_by_direct_absorption_percent": 3.7}, "ground_state": {"method": "r²SCAN+rVV10", "program": "dft", "energy_above_hull_meV_per_atom": 185, "magnetic_order": "ferromagnetic", "kind_of_order_is_decided_in_this_method": false}, "notes_on_the_results": {"notes": ["Every transition is moved up by 1.59 eV, which makes the least direct gap 3.06 eV, as in HSE06. That is also its band gap, to within 0.02 eV.", "The transition across r²SCAN+rVV10's least direct gap, at a point near k = (0.46, −0.19, 0.33), is weak: its Kane energy 2|p|²/m is 0.41 eV, as a mean over polarisations. The first transition at that point whose mean Kane energy is 1 eV or more lies 1.12 eV higher. But absorption is strong just above that gap, so the transition across the least direct gap doesn't describe the edge.", "Some polarisation reaches 1 per μm at 3.06 eV, and at 4.62 eV all of them do, a spread of 1.56 eV. The first polarisation lies at 37° from c and the last at 16° from a, 84° apart. In between, the strongest absorption falls back to 0.37 per μm, at 3.92 eV.", "Up to 10 eV, the mean ε₂, smoothed, has 6 peaks, of which the lowest in energy and the most prominent are 1.0 at 3.2 eV, 3.0 at 4.9 eV, 3.1 at 7.0 eV and 2.2 at 8.6 eV.", "Sunlight (AM1.5G) offers 1.6 mA/cm² above the band gap of 3.05 eV, of which a film 500 nm thick on a mirror, with no reflection at its front, absorbs 1.5. With only the radiative loss of a perfect absorber with that gap, a film's efficiency would be 3.7%. That is as uncertain as the absorption near the edge.", "The shift exceeds the gap that it corrects, so the strength of the absorption near the edge is uncertain. Where that absorption is strong, the index is uncertain too, even at long wavelengths. In a magnet one shift for all transitions is crude, and those within an ion's own shell, which colour many such crystals, are missing. Local fields would lower the index and the absorption most for light polarised perpendicular to its layers. In our tests on four layered semiconductors, that index less the one within the layers was 0.2 to 0.6 too high, so a large birefringence may be half the real one, and a small one many times too small or of the wrong sign.", "The remaining notes are on the crystal's structure and ground state.", "The magnetic order is undecided, since the lowest states are too close to rank with confidence."]}, "run_times": {"this_property": ["HSE06 single point with band energies (53 atoms, 18 k-points, bands at 9 k-points, spin-polarised): 2.6 min on 16 vCPUs (AMD EPYC).", "r²SCAN+rVV10 single point with independent-particle optics, 2 runs (53 atoms, 96 k-points, spin-polarised): 2.5 min (1 k-point for the optics, 68 empty bands) and 39 min (125 empty bands) on 16 vCPUs (AMD EPYC).", "Together these used 12 vCPU-hours."]}}